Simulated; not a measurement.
{"formula": "TaV3Te8", "space_group": "R-3m", "property": "band gap", "method": {"name": "HSE06, without phonons or spin–orbit coupling", "program": "dft", "known_error": "In our tests HSE06 left no gap in two magnets that are measured to have one of about 1 eV or more."}, "notes": ["The calculation keeps the crystal's symmetry, so it could miss a gap that needs orbitals or charges to order, or atoms to pair.", "Spin–orbit coupling, which is left out, can open a gap in a partly filled 4d or 5d shell.", "The remaining notes are on the crystal's structure and ground state.", "r²SCAN+rVV10 can give a metal moments that are too large, or that the real one lacks, and can choose the wrong order."], "caution": "Some of these results are doubtful; see the notes after them.", "structure": {"cell": {"a": 7.388, "c": 41.453}, "sites": [["Ta", "6c", 0, 0, 0.2492], ["V", "18h", 0.1499, 0.8501, 0.0832], ["Te", "6c", 0, 0, 0.1286], ["Te", "6c", 0, 0, 0.3812], ["Te", "18h", 0.1616, 0.8384, 0.4566], ["Te", "18h", 0.1658, 0.8342, 0.9597]], "relaxed_in": "r²SCAN+rVV10", "starting_structure": "a calculated one from the Alexandria database"}, "values": {"band_gap_eV": 0.0}, "ground_state": {"method": "r²SCAN+rVV10", "program": "dft", "energy_above_hull_meV_per_atom": 65, "band_gap_eV": 0.0, "band_gap_with_spin_orbit_eV": 0.0, "magnetic_order": "ferromagnetic", "kind_of_order_is_decided_in_this_method": false}, "notes_on_the_results": {"notes": ["It isn't counted as a half-metal in HSE06: the majority spin has a gap of 0.26 eV, but the Fermi level lies at or beyond its lower edge.", "HSE06's state is the lower of two that were found with the d or f orbitals filled differently, by 4 meV per atom.", "The remaining notes are on the crystal's structure and ground state.", "The crystal's relaxation began in space group R-3m with 12 atoms in the primitive cell, and didn't keep that symmetry.", "The magnetic order is undecided, since the lowest states are too close to rank with confidence."]}, "run_times": {"this_property": ["HSE06 single point with band energies, 2 runs (24 atoms, 24 k-points, bands at 5 k-points, spin-polarised): 3.5 to 4.8 min each on 32 vCPUs (AMD EPYC).", "PBEsol+U single point, 6 runs (24 atoms, 4 k-points, spin-polarised): 11 to 13 s each on 4 vCPUs (AMD EPYC), summing to 73 s.", "PBEsol+U search for the lowest filling of the orbitals (24 atoms, 4 k-points, spin-polarised, light settings): 5.2 min on 4 vCPUs (AMD EPYC).", "Together these used 4.8 vCPU-hours."]}}